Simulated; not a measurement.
{"material": "amorphous Si₀.₆Be₀.₄O₀.₉₇N₀.₄₂ on 4H-SiC", "family": "amorphous insulators on GaN and silicon carbide", "design": {"channel": "4H-SiC", "host": "Si", "guest": "Be", "share": 0.4, "nitrogen": 0.3}, "what": "one cell of amorphous Si₀.₆Be₀.₄O₀.₉₇N₀.₄₂", "formula": "Be22N24O52Si33", "method": "Quenched from the melt with the learned potential PET-MAD, which also gave the vibrations, and relaxed with its cell in r²SCAN (our DFT code). The gap with vibrations is from one snapshot, so its difference from the gap at rest is noisy. A gap is at Γ. It passes over one filled level for every 20 anions, and up to as many empty ones that are spread over fewer than ten atoms. The optical permittivity is from r²SCAN in VASP.", "check_against_measurements": {"summary": "Barriers for holes were compared with 18 photoemission values from three groups, mostly of simple oxides on GaN. A change of insulator within one group's values was 0.63 eV off, against 1.03 eV for predicting no change, but among the metal oxides alone it was hardly better than predicting no change. Barriers for electrons failed the same check (1.6 eV off, no better than no change), and oxynitrides, the interface's own dipole and the other properties are unchecked.", "properties": {"barrier for holes": {"bar": "missed, with an error in a change of 0.63 eV, where 0.5 was allowed and predicting no change gives 1.03", "least_change_taken_as_resolved": "0.65 eV"}}, "failed": {"barrier for electrons": "an error in a change of 1.63 eV, against a bar of 0.50 and 1.60 for predicting no change"}}, "known_limit": "Against 12 measured cases on GaN and SiC, ten of this method's conduction edges were within about 0.8 eV, as often high as low. MgO's was about 3 eV too low, and that of an oxide of Al and Ti 1.5 eV too high. So a change in the barrier for electrons between insulators was no better than predicting none.", "caveats": ["By our own rule, a cell is partly crystallised if its cations' strongest Bragg peak is over half a perfect crystal's. Glassy ones have 0.15 to 0.4 of it, and some lie between.", "The hybrid's gaps of these glasses can miss those of real films by about 2 eV either way. Silica's is 9.9 eV against a measured 8.9 (Afanas'ev and Stesmans, 2000), and MgO's barriers on GaN are 2.3 eV for holes and 0.1 for electrons, against a measured 1.2 and 2.8 (Supardan and colleagues, 2019)."], "quench_ps": 13.8, "partly_crystallised": false, "density_g_cm3": 2.439, "optical_permittivity_zz": 2.729, "gap_ev": {"r2scan": 4.803, "hse06": 5.739, "dielectric_dependent_pbe0": 7.535, "dielectric_dependent_pbe0_with_vibrations": 6.711}, "cations": {"Be": {"anions_around": 3.136, "median_bond_angstrom": 1.615}, "Si": {"anions_around": 3.97, "median_bond_angstrom": 1.662}}, "largest_force_left_ev_angstrom": 0.03, "structure_from_learned_potential": {"lattice_angstrom": [[11.7, 0.0, 0.0], [0.0, 11.7, 0.0], [0.0, 0.0, 11.7]], "sites_fractional": [["O", 0.4899, 0.9051, 0.7889], ["O", 0.6729, 0.4684, 0.2859], ["Be", 0.8893, 0.5934, 0.7952], ["O", 0.4781, 0.2163, 0.505], ["O", 0.8733, 0.5429, 0.9242], ["Si", 0.2462, 0.0111, 0.4886], ["O", 0.2248, 0.0978, 0.5941], ["O", 0.3333, 0.7794, 0.7112], ["O", 0.0966, 0.58, 0.8444], ["Be", 0.4334, 0.7898, 0.8279], ["O", 0.5171, 0.3289, 0.1375], ["Si", 0.744, 0.989, 0.8468], ["O", 0.3861, 0.3226, 0.9286], ["Be", 0.78, 0.5573, 0.614], ["O", 0.9903, 0.5556, 0.1118], ["Be", 0.9589, 0.2759, 0.3247], ["O", 0.0262, 0.1894, 0.0208], ["Si", 0.9772, 0.8124, 0.7228], ["Be", 0.8078, 0.4257, 0.9521], ["O", 0.5645, 0.0492, 0.378], ["Be", 0.8191, 0.2275, 0.7775], ["Be", 0.3063, 0.3865, 0.6979], ["Be", 0.602, 0.7535, 0.4702], ["Be", 0.3323, 0.5038, 0.5218], ["O", 0.177, 0.8375, 0.2629], ["O", 0.675, 0.8461, 0.4167], ["Si", 0.3949, 0.3311, 0.1948], ["N", 0.1126, 0.7821, 0.757], ["N", 0.7757, 0.3533, 0.8333], ["Si", 0.6029, 0.5987, 0.7967], ["Be", 0.6183, 0.3404, 0.0566], ["N", 0.5765, 0.2895, 0.6965], ["O", 0.5791, 0.6387, 0.4075], ["N", 0.997, 0.7448, 0.9693], ["O", 0.2433, 0.6335, 0.318], ["N", 0.7826, 0.5414, 0.4762], ["O", 0.0658, 0.01, 0.163], ["O", 0.6232, 0.035, 0.903], ["Si", 0.1125, 0.7093, 0.8913], ["Be", 0.1443, 0.5865, 0.3911], ["Si", 0.0053, 0.1323, 0.1444], ["Si", 0.909, 0.506, 0.4175], ["O", 0.5824, 0.4209, 0.4875], ["Si", 0.5149, 0.3357, 0.5714], ["Si", 0.5787, 0.1369, 0.9965], ["Si", 0.3574, 0.196, 0.8746], ["Si", 0.9173, 0.6362, 0.0264], ["N", 0.8732, 0.7279, 0.7534], ["O", 0.7425, 0.0047, 0.2725], ["N", 0.0094, 0.5892, 0.3528], ["N", 0.5704, 0.0443, 0.6188], ["O", 0.8721, 0.2758, 0.6607], ["N", 0.3586, 0.444, 0.2666], ["O", 0.9645, 0.9471, 0.691], ["Be", 0.9437, 0.8698, 0.9534], ["Si", 0.4334, 0.7095, 0.6351], ["O", 0.1735, 0.4536, 0.6753], ["O", 0.0558, 0.2122, 0.249], ["O", 0.4832, 0.6674, 0.7662], ["O", 0.2416, 0.9623, 0.7912], ["Si", 0.7632, 0.3841, 0.2256], ["N", 0.8992, 0.4078, 0.2825], ["Si", 0.6346, 0.9396, 0.3304], ["N", 0.2349, 0.1422, 0.9491], ["Si", 0.3513, 0.6837, 0.0215], ["Si", 0.1188, 0.4126, 0.5495], ["Si", 0.4146, 0.4566, 0.9033], ["O", 0.2234, 0.7073, 0.9735], ["Si", 0.2223, 0.8636, 0.6981], ["Si", 0.97, 0.0436, 0.7964], ["N", 0.373, 0.7057, 0.17], ["O", 0.4266, 0.7757, 0.9561], ["Be", 0.1648, 0.0292, 0.8697], ["O", 0.3836, 0.003, 0.4839], ["N", 0.306, 0.2157, 0.1852], ["N", 0.0962, 0.2707, 0.5857], ["O", 0.6685, 0.5763, 0.681], ["O", 0.7459, 0.3959, 0.0821], ["N", 0.1968, 0.0535, 0.3562], ["N", 0.0821, 0.1394, 0.7897], ["N", 0.4364, 0.1008, 0.9915], ["Si", 0.1118, 0.2263, 0.9199], ["O", 0.3828, 0.5478, 0.002], ["Be", 0.1921, 0.1766, 0.2807], ["Si", 0.5078, 0.7591, 0.176], ["Be", 0.5357, 0.155, 0.6964], ["Si", 0.5725, 0.9107, 0.6712], ["O", 0.6424, 0.1077, 0.1131], ["N", 0.537, 0.7971, 0.5884], ["N", 0.21, 0.4732, 0.4573], ["O", 0.8788, 0.5133, 0.695], ["O", 0.6756, 0.6883, 0.8812], ["Be", 0.2308, 0.4379, 0.3188], ["Si", 0.6279, 0.3413, 0.8239], ["N", 0.6072, 0.2628, 0.9433], ["Be", 0.4789, 0.016, 0.8625], ["O", 0.6996, 0.8968, 0.7451], ["O", 0.13, 0.4279, 0.237], ["Be", 0.691, 0.69, 0.0214], ["O", 0.3765, 0.6196, 0.5547], ["N", 0.1131, 0.361, 0.8929], ["O", 0.2805, 0.9935, 0.1392], ["Be", 0.7626, 0.7825, 0.8186], ["Si", 0.6512, 0.5218, 0.415], ["O", 0.4407, 0.1243, 0.7867], ["O", 0.8693, 0.1241, 0.1445], ["Be", 0.2551, 0.7417, 0.251], ["O", 0.3112, 0.4777, 0.8079], ["O", 0.7327, 0.2503, 0.2581], ["Si", 0.1686, 0.1889, 0.6765], ["N", 0.8355, 0.0951, 0.8141], ["O", 0.8039, 0.6874, 0.079], ["O", 0.2036, 0.893, 0.5616], ["Si", 0.9542, 0.2828, 0.5465], ["O", 0.2769, 0.2555, 0.7454], ["Si", 0.3182, 0.112, 0.0793], ["Si", 0.1796, 0.9687, 0.237], ["N", 0.5546, 0.4723, 0.8585], ["Si", 0.7454, 0.1231, 0.2033], ["O", 0.8111, 0.8877, 0.9176], ["Be", 0.3462, 0.5782, 0.2557], ["N", 0.9798, 0.4235, 0.5128], ["O", 0.5432, 0.8731, 0.2383], ["Si", 0.5, 0.0775, 0.4962], ["Be", 0.8471, 0.3943, 0.724], ["O", 0.9179, 0.2168, 0.4336], ["O", 0.3898, 0.401, 0.5965], ["O", 0.024, 0.9698, 0.9052], ["Si", 0.1626, 0.4637, 0.8177], ["O", 0.5898, 0.6891, 0.1006], ["Si", 0.0146, 0.5004, 0.2358]]}, "structure_after_r2scan": {"lattice_angstrom": [[11.723, -0.14, -0.204], [-0.14, 11.702, 0.05], [-0.204, 0.05, 11.385]], "sites_fractional": [["O", 0.4804, 0.9021, 0.7794], ["O", 0.6662, 0.4597, 0.2788], ["Be", 0.8822, 0.5961, 0.7943], ["O", 0.4821, 0.2194, 0.4856], ["O", 0.8718, 0.5459, 0.9237], ["Si", 0.2425, 0.0192, 0.4832], ["O", 0.2361, 0.1099, 0.5893], ["O", 0.3209, 0.7683, 0.6806], ["O", 0.1169, 0.5845, 0.8618], ["Be", 0.4742, 0.7876, 0.8485], ["O", 0.5103, 0.3319, 0.1433], ["Si", 0.7492, 0.9887, 0.8548], ["O", 0.3854, 0.3282, 0.9355], ["Be", 0.7736, 0.5634, 0.6119], ["O", 0.0003, 0.5489, 0.106], ["Be", 0.95, 0.2754, 0.3176], ["O", 0.0217, 0.1799, 0.0092], ["Si", 0.9774, 0.8121, 0.7255], ["Be", 0.8053, 0.4271, 0.9517], ["O", 0.5717, 0.0387, 0.3793], ["Be", 0.8202, 0.2256, 0.7794], ["Be", 0.3066, 0.3894, 0.6981], ["Be", 0.6126, 0.7624, 0.4736], ["Be", 0.3341, 0.5035, 0.5151], ["O", 0.187, 0.837, 0.2689], ["O", 0.7003, 0.8505, 0.4404], ["Si", 0.39, 0.332, 0.2028], ["N", 0.1146, 0.7864, 0.7623], ["N", 0.7728, 0.3503, 0.8332], ["Si", 0.6044, 0.5997, 0.7998], ["Be", 0.6062, 0.3348, 0.0562], ["N", 0.5697, 0.2895, 0.6923], ["O", 0.5798, 0.6516, 0.367], ["N", 0.0097, 0.7472, 0.9771], ["O", 0.2313, 0.6262, 0.2992], ["N", 0.775, 0.5526, 0.4683], ["O", 0.0512, 0.9993, 0.1588], ["O", 0.6355, 0.0303, 0.9127], ["Si", 0.1275, 0.7148, 0.905], ["Be", 0.1402, 0.5935, 0.3875], ["Si", 0.9927, 0.1218, 0.1336], ["Si", 0.9025, 0.5129, 0.4143], ["O", 0.5708, 0.4356, 0.4826], ["Si", 0.5086, 0.3369, 0.5631], ["Si", 0.573, 0.1238, 0.9948], ["Si", 0.3614, 0.1976, 0.8872], ["Si", 0.9254, 0.6379, 0.0283], ["N", 0.8708, 0.7289, 0.7536], ["O", 0.7559, 0.0063, 0.283], ["N", 0.0054, 0.5934, 0.3495], ["N", 0.5644, 0.0486, 0.6207], ["O", 0.8732, 0.2771, 0.6625], ["N", 0.3556, 0.4426, 0.2792], ["O", 0.9631, 0.9441, 0.684], ["Be", 0.9557, 0.8716, 0.9608], ["Si", 0.4339, 0.7107, 0.6295], ["O", 0.1674, 0.4625, 0.6783], ["O", 0.0386, 0.2061, 0.2405], ["O", 0.4858, 0.6738, 0.7692], ["O", 0.2606, 0.9589, 0.7897], ["Si", 0.7602, 0.3822, 0.2198], ["N", 0.8932, 0.4124, 0.281], ["Si", 0.652, 0.9344, 0.3414], ["N", 0.2324, 0.1443, 0.9481], ["Si", 0.3732, 0.6907, 0.0384], ["Si", 0.1127, 0.4216, 0.5497], ["Si", 0.4184, 0.4609, 0.9089], ["O", 0.2441, 0.7251, 0.9869], ["Si", 0.2211, 0.8575, 0.6901], ["Si", 0.9719, 0.0419, 0.7891], ["N", 0.3936, 0.6981, 0.1915], ["O", 0.4547, 0.7787, 0.9736], ["Be", 0.1685, 0.0304, 0.8657], ["O", 0.3795, 0.007, 0.4735], ["N", 0.2965, 0.219, 0.191], ["N", 0.0945, 0.2767, 0.5774], ["O", 0.6642, 0.5835, 0.679], ["O", 0.7382, 0.3974, 0.0756], ["N", 0.1831, 0.0584, 0.3521], ["N", 0.0868, 0.136, 0.7793], ["N", 0.429, 0.1104, 0.0012], ["Si", 0.1113, 0.2254, 0.9144], ["O", 0.3909, 0.5541, 0.0067], ["Be", 0.1786, 0.1814, 0.277], ["Si", 0.5404, 0.7171, 0.2296], ["Be", 0.5284, 0.1546, 0.7019], ["Si", 0.5735, 0.9134, 0.6693], ["O", 0.6274, 0.1006, 0.1244], ["N", 0.5375, 0.7996, 0.582], ["N", 0.2042, 0.4859, 0.4607], ["O", 0.8706, 0.5149, 0.6928], ["O", 0.6768, 0.689, 0.8901], ["Be", 0.2255, 0.4427, 0.3241], ["Si", 0.6251, 0.3382, 0.8244], ["N", 0.6002, 0.2543, 0.9421], ["Be", 0.3922, 0.9952, 0.7968], ["O", 0.6966, 0.8956, 0.7506], ["O", 0.1198, 0.4153, 0.248], ["Be", 0.6959, 0.6817, 0.0393], ["O", 0.3995, 0.6125, 0.542], ["N", 0.1089, 0.3613, 0.893], ["O", 0.2678, 0.9958, 0.1375], ["Be", 0.7667, 0.7835, 0.826], ["Si", 0.6463, 0.5233, 0.4015], ["O", 0.4252, 0.1242, 0.7829], ["O", 0.8561, 0.1131, 0.1214], ["Be", 0.266, 0.7426, 0.2527], ["O", 0.3153, 0.4813, 0.8081], ["O", 0.7413, 0.2463, 0.2514], ["Si", 0.1711, 0.1955, 0.6692], ["N", 0.841, 0.093, 0.8117], ["O", 0.8166, 0.6874, 0.0862], ["O", 0.1917, 0.9051, 0.558], ["Si", 0.9505, 0.2871, 0.5449], ["O", 0.2735, 0.2652, 0.7454], ["Si", 0.3134, 0.1155, 0.0858], ["Si", 0.1708, 0.9665, 0.236], ["N", 0.5569, 0.4718, 0.8611], ["Si", 0.744, 0.1169, 0.1996], ["O", 0.822, 0.8867, 0.9223], ["Be", 0.3424, 0.5753, 0.2546], ["N", 0.9718, 0.4299, 0.5145], ["O", 0.5721, 0.851, 0.2536], ["Si", 0.4999, 0.0791, 0.4884], ["Be", 0.8445, 0.3944, 0.7237], ["O", 0.9087, 0.2204, 0.4306], ["O", 0.3836, 0.3963, 0.5892], ["O", 0.0346, 0.9684, 0.8999], ["Si", 0.167, 0.4665, 0.8234], ["O", 0.6039, 0.6615, 0.1256], ["Si", 0.0132, 0.498, 0.2364]]}, "run_times": ["r²SCAN and HSE06 on the channel's crystal in our DFT code (8 atoms): 8 s on 16 vCPUs (Intel Xeon).", "melt, quench and vibrations of the glass with PET-MAD, 6 runs (131 atoms): 2,551 to 3,394 s each on 4 vCPUs (AMD EPYC).", "r²SCAN relaxation of the glass in our DFT code, 6 runs (131 atoms): 163 to 648 s each on 16 vCPUs (AMD EPYC, Intel Xeon).", "levels of the glass in our DFT code, once with HSE06 and twice with dielectric-dependent PBE0, 6 runs (131 atoms): 160 to 333 s each on 16 vCPUs (AMD EPYC, Intel Xeon).", "melt and quench of the insulator on the channel with PET-MAD, 10 runs (298 atoms): 1,390 to 1,984 s each on 16 vCPUs (AMD EPYC).", "r²SCAN relaxation of the stack in our DFT code, 10 runs (394 atoms): 148 to 304 s each on 16 vCPUs (AMD EPYC, Intel Xeon)."]}